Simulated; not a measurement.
{"formula": "PdCu2Au6", "space_group": "C2/m", "property": "relaxed structure and formation energy", "method": {"name": "r²SCAN", "program": "dft", "known_error": "On alloys and other crystals with few anions or none in our tests, it missed measured formation enthalpies by 0.05 eV per atom and volumes by 1.5% on average. Its competing phases and elements may have used any of our builds. Put on one zero, their energies agreed within 0.13 meV per atom in nine of ten, but about one magnetic run in fifty ended in another state."}, "notes": ["A learned potential took the relaxation's first steps, and DFT finished it. No distortion of lower symmetry was looked for, except any that an order of spins or orbitals brings, so the crystal may be unstable against one.", "The values with spin–orbit coupling rest on a further run, with no atom moved. All the others leave it out.", "The hull is built from a list of measured and predicted phases of these elements, in the same method. Most of those were relaxed by a learned potential and then loosely by DFT, which in a few left the potential's cell as it was.", "In our tests the cohesive energies of 22 transition metals missed by 0.4 eV per atom on average, and a compound carries its elements' errors in proportion.", "The states at the Fermi level are averaged over about 0.1 eV.", "A label such as Au1 counts that element's sites, in the structure's order.", "The formation energy is relative to fcc Pd (ferromagnetic in r²SCAN, unlike the real metal; the moments lower that metal by about 10 meV per Pd atom), fcc Cu and fcc Au.", "Our list of phases has no other structure of this formula, so none was compared."], "structure": {"cell": {"a": 9.054, "b": 4.028, "c": 8.455, "beta": 111.68}, "sites": [["Pd", "2a", 0, 0, 0], ["Cu", "4i", 0.3419, 0, 0.4436], ["Au", "4i", 0.0209, 0, 0.3474], ["Au", "4i", 0.3183, 0, 0.7602], ["Au", "4i", 0.3386, 0, 0.1163]], "relaxed_in": "r²SCAN", "before_relaxation": {"source": "a calculated one from the Alexandria database", "space_group": "C2/m", "cell": {"a": 9.165, "b": 4.057, "c": 8.606, "beta": 111.7}, "sites": [["Pd", "2a", 0, 0, 0], ["Cu", "4i", 0.3413, 0, 0.4438], ["Au", "4i", 0.0198, 0, 0.3472], ["Au", "4i", 0.3191, 0, 0.7612], ["Au", "4i", 0.3385, 0, 0.1161]]}}, "values": {"formation_energy_eV_per_atom": -0.063, "energy_above_hull_meV_per_atom": 7, "cohesive_energy_eV_per_atom": 3.67, "band_gap_eV": 0.0, "states_at_fermi_level_per_eV_per_atom": 0.3, "unenhanced_sommerfeld_coefficient_mJ_per_K2_per_mol_of_atoms": 0.71, "density_g_per_cm3": 16.4, "volume_Å3_per_atom": 15.92, "magnetic_order": "none", "formation_energy_with_spin_orbit_eV_per_atom": -0.072, "band_gap_with_spin_orbit_eV": 0.0, "states_at_fermi_level_with_spin_orbit_per_eV_per_atom": 0.32, "dimensions_of_bonding": 3, "is_polar": false, "nearest_neighbours_Å": {"Cu–Au": 2.66, "Cu–Cu": 2.66, "Pd–Au": 2.85}, "neighbours": {"Pd": "12 Au (2 at 2.85, 6 at 2.87 and 4 at 2.90 Å) [cuboctahedron]", "Cu": "3 Cu (1 at 2.66 and 2 at 2.98 Å) and 9 Au at 2.66 to 2.88 Å [cuboctahedron]", "Au1": "5 Cu (2 at 2.66, 1 at 2.71 and 2 at 2.88 Å), 6 Au at 2.74 to 2.87 Å and 1 Pd at 2.87 Å [cuboctahedron]", "Au2": "3 Cu (2 at 2.70 and 1 at 2.76 Å), 7 Au at 2.83 to 2.95 Å and 2 Pd at 2.90 Å [cuboctahedron]", "Au3": "1 Cu at 2.76 Å, 3 Pd (1 at 2.85 and 2 at 2.87 Å) and 8 Au at 2.86 to 2.95 Å [cuboctahedron]"}, "shortest_distances_of_other_pairs_Å": {"Pd–Cu": 3.88}, "lowest_mixture_of_other_formulas": [{"formula": "CuAu2", "space_group": "I4/mmm", "share_of_atoms": 0.524, "formation_energy_eV_per_atom": -0.046, "structure_is_from": "Alexandria"}, {"formula": "PdAu3", "space_group": "I4/mmm", "share_of_atoms": 0.381, "formation_energy_eV_per_atom": -0.092, "structure_is_from": "the Materials Project"}, {"formula": "PdCu3Au2", "space_group": "P4/nmm", "share_of_atoms": 0.095, "formation_energy_eV_per_atom": -0.115, "structure_is_from": "our own calculations"}], "energy_above_that_mixture_meV_per_atom": 7}, "notes_on_the_results": {"notes": ["The relaxed crystal is itself among the listed phases, one from Alexandria.", "No lower state came from starting with parallel or opposed spins."]}, "run_times": {"relaxation_and_ground_state": ["The learned potential PET-MAD, first guess at the structure, which DFT may not use (9 atoms): 18 s on 4 vCPUs (AMD EPYC).", "r²SCAN single point, 5 runs (9 atoms): from 21 s (72 k-points, spin-polarised) to 32 s (320 k-points, light settings) on 4 vCPUs (Intel Xeon), summing to 2.2 min.", "r²SCAN single point, 8 runs: from 6 s (9 atoms, 240 k-points, spin-polarised, light settings) to 57 s (18 atoms, 144 k-points, spin-polarised, light settings) on 16 vCPUs, summing to 3.2 min.", "r²SCAN relaxation, 2 runs (9 atoms): 18 s (288 k-points, 7 steps) and 49 s (675 k-points, 5 steps) on 16 vCPUs (Intel Xeon).", "r²SCAN single point with band energies (9 atoms, 320 k-points, bands at 432 k-points): 12 s on 16 vCPUs (AMD EPYC).", "r²SCAN single point with density of states (9 atoms, 144 k-points, 1,152-point k-mesh for the density of states): 19 s on 16 vCPUs (Intel Xeon).", "r²SCAN+SOC single point with density of states (9 atoms, 144 k-points, 1,152-point k-mesh for the density of states): 79 s on 16 vCPUs (Intel Xeon).", "Together these used 1.8 vCPU-hours."]}}